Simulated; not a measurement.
{"material": "amorphous SiO₂/largely crystalline HfO₂ with an oxide layer of 75% Sc and 25% Ge", "family": "dipole layers between amorphous silica and largely crystalline hafnia", "design": {"dopant": "Ge", "codopant": "Sc", "share": 75}, "added_cations_1e14_per_cm2": {"Ge": 1.81, "Sc": 5.44}, "method": "Learned potentials made this structure. NEP89 quenched the two films, and PET-MAD relaxed them, and then, with every mass set to 25 u, melted the middle of the stack at 5000 K, held it at 3200 K for 4.5 ps, cooled it to 1400 K in 9 ps and then to 100 K, and relaxed it. r²SCAN at 500 eV (PAW, Γ point, dipole correction) then relaxed it for up to 12 steps, towards 0.12 eV/Å. Atoms tagged 0 stayed where the potentials put them, and those tagged 2 moved as one body. The undoped stacks' and crystalline oxides' values were calculated beforehand in the DFT code, with the same PAW files. A threshold shift is the vacuum step of a blank, which is the same stack with a layer of HfO₂, less this stack's.", "check_against_measurements": "This method missed its check: for six elements, differences between mean shifts were 0.32 V off, where 0.25 was allowed and predicting no change gives 0.44. That supports a large change's direction, and not its size. The other quantities are unchecked. No measured shift was compared for Ge. Measured with Sc alone, in other stacks: −0.05 V for a whole film of its oxide, with fixed charge taken out (Adachi et al., ECS Transactions 11(4), 157, 2007).", "limits": "There is no silicon channel, gate metal or fixed charge, and the layer was put at the interface by hand. The potentials have no explicit long-range electrostatics. PET-MAD's energies favour large dipoles more than r²SCAN's do, so it probably exaggerates differences between layers. The slab's free faces can set its gap. The melt's height is fixed by an assumed volume for each oxide, which the added thickness mostly repeats.", "note": "This is one small glass. Its step scatters from glass to glass by 0.6 to 1.2 V, depending on the layer, so only the mean of many is a prediction. A state's shares are as the DFT code divides it among the atoms, and another division would give other shares.", "zero_of_the_shifts": "The blank only adds HfO₂ to HfO₂, which should shift nothing, yet its vacuum step lies 0.26 ± 0.05 V from that of the stack with no layer, for an unknown cause. So the zero of these shifts is unsure by about that much, and those from the blank were mostly more negative than the measured ones. This layer's mean shift is negative from the blank and positive from the stack with no layer, so the calculation doesn't show which way it moves a threshold.", "threshold_shift_of_all_cells_V": {"mean": -0.05, "standard_error": 0.074, "cells": 128, "mean_from_the_stack_with_no_layer": 0.215}, "r2SCAN": {"vacuum_step_hafnia_less_silica_eV": -0.834, "slab_gap_eV": 4.014, "highest_filled_state_shares": {"O": 0.96, "Si": 0.0, "Hf": 0.04, "Sc": 0.0, "Ge": 0.0}, "lowest_empty_state_shares": {"O": 0.35, "Si": 0.0, "Hf": 0.46, "Sc": 0.18, "Ge": 0.0}, "threshold_shift_V": -0.193, "largest_force_left_eV_per_angstrom": 0.112, "dopants": {"Ge": {"effective_coordination_number": 3.88, "oxygen_bond_angstrom": 1.754, "share_of_its_oxygens_on_Si": 0.25, "share_of_its_oxygens_on_Hf": 0.5}, "Sc": {"effective_coordination_number": 4.78, "oxygen_bond_angstrom": 2.06, "share_of_its_oxygens_on_Si": 0.41, "share_of_its_oxygens_on_Hf": 0.5}}, "Si_O_Si_bridges": 43, "oxygens_on_one_Si": 10, "O_O_bonds": 0}, "structure_from_the_learned_potentials": {"cell_angstrom": [10.5, 10.5, 29.0], "elements": "O Si O Si O O O O O O Si O Si O O O O Si O Si O O O Si O O Si O O O O Si Si Si O O Si O Si O O O O O O O Si Si Si O Si O Si Si O Si O O O O Si O Si Si O O O O O O Si O O Hf O O O O O O O Hf O O Hf O O Hf Hf Hf Hf O O O O O Hf O O O O O Hf O Hf Hf Hf O Hf O Hf Hf O O O Hf O Hf Hf O O O O Hf O O O O O O Hf O O Hf O O Hf O O Hf Hf O O O O O O O O O Sc Sc Sc O O Sc O O Ge O Sc Sc O Ge O", "tags": "100011000101101101011011100110011111000111001110001001111000010000000100112112122211122211122211212112212121122112112112212212222112221121122211111111111111111111111", "positions_angstrom": [[1.335, 3.716, 9.94], [8.499, 0.38, 6.574], [6.005, 5.307, 8.167], [9.253, 5.872, 7.11], [7.132, 10.288, 13.47], [6.741, 3.407, 10.191], [2.183, 1.842, 8.355], [8.112, 10.235, 8.018], [0.698, 2.908, 6.435], [6.368, 8.758, 9.035], [9.8, 2.844, 7.282], [9.71, 5.95, 10.782], [1.017, 2.163, 9.454], [5.594, 0.103, 7.548], [3.239, 7.992, 12.723], [0.116, 9.976, 12.405], [1.512, 9.627, 8.024], [6.207, 7.916, 10.359], [10.091, 1.973, 8.618], [8.895, 7.056, 9.961], [4.413, 4.41, 9.881], [7.318, 10.379, 5.562], [6.356, 0.538, 10.127], [4.39, 5.606, 10.966], [6.386, 8.904, 11.665], [7.854, 5.862, 6.277], [1.434, 7.113, 6.26], [0.832, 7.563, 11.981], [2.568, 8.324, 10.043], [1.994, 0.681, 5.995], [9.397, 4.352, 7.648], [10.031, 8.543, 12.013], [0.732, 0.957, 12.37], [1.894, 4.32, 11.32], [7.828, 1.314, 11.779], [2.14, 0.997, 13.232], [5.011, 2.874, 6.36], [5.503, 6.865, 6.059], [4.252, 7.87, 6.067], [7.369, 6.793, 10.442], [6.608, 6.264, 14.288], [1.025, 1.28, 10.79], [9.069, 6.907, 8.373], [4.816, 9.271, 5.351], [9.407, 8.51, 10.491], [4.848, 7.038, 10.399], [7.533, 2.911, 11.532], [2.5, 8.381, 8.416], [2.096, 2.129, 6.751], [8.59, 2.023, 6.552], [2.349, 7.582, 11.477], [5.71, 4.23, 5.778], [5.738, 3.947, 9.043], [9.661, 4.934, 12.03], [6.935, 3.228, 13.02], [6.518, 0.167, 11.8], [0.732, 4.661, 12.346], [1.685, 7.072, 7.88], [0.053, 6.23, 6.142], [9.991, 10.393, 6.268], [1.025, 9.971, 6.494], [4.916, 5.297, 12.397], [6.66, 10.376, 8.73], [6.28, 5.552, 6.566], [3.852, 8.416, 7.534], [5.303, 1.534, 5.478], [3.381, 3.003, 6.326], [5.571, 2.79, 7.904], [1.128, 8.597, 5.665], [10.205, 1.932, 13.102], [5.718, 0.02, 5.925], [2.946, 6.941, 5.574], [3.562, 9.878, 17.634], [4.962, 8.585, 17.094], [6.46, 9.321, 21.829], [8.262, 1.293, 17.901], [1.077, 5.869, 15.827], [6.458, 4.074, 21.83], [3.467, 7.377, 16.299], [8.211, 3.748, 23.641], [8.21, 8.999, 23.642], [4.708, 5.188, 22.124], [7.222, 8.274, 15.909], [0.138, 6.259, 18.715], [7.929, 10.041, 16.7], [9.959, 9.322, 21.825], [1.217, 1.306, 23.589], [8.209, 10.437, 22.116], [10.337, 4.496, 15.013], [2.062, 6.358, 17.399], [5.156, 4.432, 18.1], [9.962, 1.348, 21.634], [4.711, 1.306, 23.588], [2.957, 4.075, 21.831], [4.29, 2.588, 14.397], [8.933, 8.052, 13.063], [4.711, 10.436, 22.116], [5.192, 5.282, 19.868], [1.208, 3.746, 23.649], [4.7, 8.077, 19.221], [0.976, 10.142, 19.94], [6.46, 6.598, 21.639], [2.959, 7.852, 23.22], [9.993, 3.128, 19.132], [2.959, 2.599, 23.216], [9.959, 1.18, 19.232], [9.96, 2.602, 23.217], [1.498, 3.364, 14.765], [7.234, 6.009, 16.149], [1.205, 8.999, 23.643], [1.209, 5.186, 22.123], [10.209, 8.153, 19.389], [5.936, 4.316, 15.965], [2.962, 1.352, 21.628], [8.239, 7.869, 19.307], [9.202, 4.84, 18.621], [4.705, 3.746, 23.644], [6.444, 6.967, 19.641], [6.402, 0.897, 19.395], [9.963, 4.071, 21.83], [8.202, 1.309, 23.586], [8.054, 5.421, 20.074], [1.216, 6.558, 23.592], [1.208, 10.438, 22.115], [6.35, 9.911, 17.967], [2.964, 6.602, 21.636], [2.958, 9.326, 21.834], [9.959, 6.598, 21.639], [8.211, 6.558, 23.594], [5.94, 6.6, 17.6], [3.067, 9.395, 19.412], [6.458, 1.348, 21.63], [4.711, 8.996, 23.642], [6.46, 7.85, 23.221], [1.787, 7.982, 18.722], [2.91, 3.396, 12.134], [9.96, 7.854, 23.218], [9.135, 5.482, 16.488], [4.693, 0.106, 20.048], [6.458, 2.601, 23.214], [8.211, 5.188, 22.121], [4.71, 6.555, 23.598], [7.375, 4.441, 17.85], [3.253, 4.859, 17.791], [8.895, 3.013, 15.396], [4.699, 9.444, 15.114], [8.953, 3.646, 11.391], [9.45, 0.099, 15.409], [9.22, 5.267, 13.536], [9.786, 9.277, 17.654], [7.135, 8.196, 13.691], [5.313, 0.711, 14.301], [2.982, 8.52, 14.662], [8.274, 0.21, 20.053], [5.126, 0.743, 12.376], [5.622, 4.358, 13.93], [6.9, 1.054, 15.636], [0.645, 1.058, 17.559], [0.367, 10.263, 16.463], [2.679, 5.859, 11.074], [8.559, 1.43, 14.022], [7.384, 2.727, 16.704], [5.712, 2.48, 18.364], [2.666, 2.62, 13.742], [1.462, 9.378, 15.518]]}, "structure_after_r2SCAN": {"cell_angstrom": [10.5, 10.5, 29.0], "elements": "O Si O Si O O O O O O Si O Si O O O O Si O Si O O O Si O O Si O O O O Si Si Si O O Si O Si O O O O O O O Si Si Si O Si O Si Si O Si O O O O Si O Si Si O O O O O O Si O O Hf O O O O O O O Hf O O Hf O O Hf Hf Hf Hf O O O O O Hf O O O O O Hf O Hf Hf Hf O Hf O Hf Hf O O O Hf O Hf Hf O O O O Hf O O O O O O Hf O O Hf O O Hf O O Hf Hf O O O O O O O O O Sc Sc Sc O O Sc O O Ge O Sc Sc O Ge O", "tags": "100011000101101101011011100110011111000111001110001001111000010000000100112112122211122211122211212112212121122112112112212212222112221121122211111111111111111111111", "positions_angstrom": [[1.289, 3.735, 9.931], [8.499, 0.38, 6.574], [6.005, 5.307, 8.167], [9.253, 5.872, 7.11], [7.25, 10.453, 13.356], [6.764, 3.473, 10.179], [2.183, 1.842, 8.355], [8.112, 10.235, 8.018], [0.698, 2.908, 6.435], [6.39, 8.765, 9.033], [9.8, 2.844, 7.282], [9.817, 5.997, 10.7], [1.024, 2.169, 9.444], [5.594, 0.103, 7.548], [3.33, 8.001, 12.64], [0.292, 9.992, 12.391], [1.512, 9.627, 8.024], [6.242, 7.946, 10.373], [10.091, 1.973, 8.618], [8.955, 7.119, 9.954], [4.397, 4.417, 9.841], [7.318, 10.379, 5.562], [6.35, 0.594, 10.085], [4.391, 5.625, 10.911], [6.392, 8.995, 11.633], [7.854, 5.862, 6.277], [1.434, 7.113, 6.26], [0.877, 7.564, 12.0], [2.581, 8.333, 10.031], [1.994, 0.681, 5.995], [9.397, 4.352, 7.648], [10.114, 8.603, 12.004], [0.882, 0.981, 12.325], [1.896, 4.344, 11.287], [7.931, 1.384, 11.618], [2.274, 1.052, 13.21], [5.011, 2.874, 6.36], [5.503, 6.865, 6.059], [4.252, 7.87, 6.067], [7.445, 6.87, 10.495], [6.658, 6.441, 14.149], [1.148, 1.246, 10.736], [9.069, 6.907, 8.373], [4.816, 9.271, 5.351], [9.505, 8.562, 10.469], [4.899, 7.044, 10.362], [7.606, 2.968, 11.472], [2.5, 8.381, 8.416], [2.096, 2.129, 6.751], [8.59, 2.023, 6.552], [2.374, 7.588, 11.455], [5.71, 4.23, 5.778], [5.738, 3.947, 9.043], [9.698, 5.021, 11.967], [7.045, 3.25, 12.983], [6.586, 0.27, 11.737], [0.763, 4.716, 12.354], [1.685, 7.072, 7.88], [0.053, 6.23, 6.142], [9.991, 10.393, 6.268], [1.025, 9.971, 6.494], [4.918, 5.304, 12.335], [6.66, 10.376, 8.73], [6.28, 5.552, 6.566], [3.852, 8.416, 7.534], [5.303, 1.534, 5.478], [3.381, 3.003, 6.326], [5.571, 2.79, 7.904], [1.128, 8.597, 5.665], [10.348, 2.009, 12.96], [5.718, 0.02, 5.925], [2.946, 6.941, 5.574], [3.806, 10.142, 17.391], [5.193, 8.814, 16.9], [6.768, 9.753, 21.579], [8.504, 1.534, 17.685], [1.324, 6.021, 15.679], [6.765, 4.506, 21.58], [3.665, 7.597, 16.19], [8.518, 4.18, 23.391], [8.518, 9.432, 23.392], [5.016, 5.621, 21.874], [7.416, 8.469, 15.776], [0.38, 6.553, 18.526], [8.2, 10.212, 16.6], [10.266, 9.754, 21.575], [1.524, 1.738, 23.338], [8.516, 10.869, 21.865], [10.533, 4.684, 14.839], [2.251, 6.594, 17.269], [5.361, 4.703, 17.935], [10.27, 1.78, 21.384], [5.018, 1.738, 23.338], [3.264, 4.507, 21.581], [4.412, 2.728, 14.317], [8.986, 8.176, 13.035], [5.018, 10.868, 21.866], [5.476, 5.619, 19.67], [1.515, 4.178, 23.398], [4.952, 8.387, 19.017], [1.301, 10.557, 19.701], [6.767, 7.03, 21.389], [3.266, 8.284, 22.97], [10.238, 3.431, 18.848], [3.266, 3.031, 22.966], [10.262, 1.486, 18.966], [10.267, 3.034, 22.966], [1.637, 3.463, 14.698], [7.438, 6.212, 15.957], [1.512, 9.431, 23.392], [1.517, 5.619, 21.873], [10.48, 8.428, 19.254], [6.093, 4.508, 15.84], [3.269, 1.784, 21.378], [8.501, 8.205, 19.017], [9.444, 5.136, 18.371], [5.012, 4.178, 23.394], [6.716, 7.293, 19.393], [6.696, 1.185, 19.177], [10.27, 4.503, 21.579], [8.51, 1.741, 23.336], [8.339, 5.787, 19.821], [1.523, 6.991, 23.342], [1.515, 10.87, 21.865], [6.575, 10.165, 17.782], [3.271, 7.034, 21.386], [3.265, 9.759, 21.584], [10.266, 7.03, 21.388], [8.518, 6.99, 23.344], [6.147, 6.823, 17.398], [3.333, 9.726, 19.197], [6.765, 1.781, 21.38], [5.018, 9.428, 23.392], [6.768, 8.282, 22.97], [2.03, 8.278, 18.597], [2.931, 3.417, 12.051], [10.267, 8.286, 22.968], [9.365, 5.741, 16.278], [4.964, 0.455, 19.803], [6.765, 3.033, 22.964], [8.519, 5.62, 21.871], [5.017, 6.988, 23.348], [7.603, 4.721, 17.638], [3.443, 5.118, 17.715], [9.089, 3.224, 15.239], [4.929, 9.544, 14.898], [9.005, 3.732, 11.322], [9.642, 0.271, 15.223], [9.236, 5.41, 13.444], [10.075, 9.582, 17.505], [7.168, 8.382, 13.625], [5.481, 0.894, 14.24], [3.158, 8.652, 14.532], [8.59, 0.53, 19.822], [5.217, 0.886, 12.326], [5.742, 4.478, 13.855], [7.115, 1.238, 15.501], [0.891, 1.373, 17.258], [0.596, 10.515, 16.249], [2.686, 5.876, 11.028], [8.692, 1.595, 13.903], [7.579, 2.942, 16.546], [5.986, 2.761, 18.183], [2.783, 2.694, 13.683], [1.652, 9.528, 15.37]]}, "run_times": ["melt and quench of 2 cells with the learned potential PET-MAD, 64 runs (165 atoms): 1,991 to 5,880 s each on 4 vCPUs (AMD EPYC, Intel Xeon).", "r²SCAN relaxation, 128 runs (165 atoms): 129 to 1,307 s each on 16 vCPUs (AMD EPYC, Intel Xeon).", "HSE06 single point, 4 runs (165 atoms): 437 to 1,139 s each on 16 vCPUs (AMD EPYC, Intel Xeon)."]}